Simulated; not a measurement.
{"material": "amorphous SiO₂/largely crystalline HfO₂ with an oxide layer of Cs", "family": "dipole layers between amorphous silica and largely crystalline hafnia", "design": {"dopant": "Cs", "codopant": null, "share": 50}, "added_cations_1e14_per_cm2": {"Cs": 7.26}, "method": "Learned potentials made this structure. NEP89 quenched the two films, and PET-MAD relaxed them, and then, with every mass set to 25 u, melted the middle of the stack at 5000 K, held it at 3200 K for 4.5 ps, cooled it to 1400 K in 9 ps and then to 100 K, and relaxed it. r²SCAN at 500 eV (PAW, Γ point, dipole correction) then relaxed it for up to 12 steps, towards 0.12 eV/Å. Atoms tagged 0 stayed where the potentials put them, and those tagged 2 moved as one body. The undoped stacks' and crystalline oxides' values were calculated beforehand in the DFT code, with the same PAW files. A threshold shift is the vacuum step of a blank, which is the same stack with a layer of HfO₂, less this stack's.", "check_against_measurements": "This method missed its check: for six elements, differences between mean shifts were 0.32 V off, where 0.25 was allowed and predicting no change gives 0.44. That supports a large change's direction, and not its size. The other quantities are unchecked. No measured shift was compared for Cs.", "limits": "There is no silicon channel, gate metal or fixed charge, and the layer was put at the interface by hand. The potentials have no explicit long-range electrostatics. PET-MAD's energies favour large dipoles more than r²SCAN's do, so it probably exaggerates differences between layers. The slab's free faces can set its gap. The melt's height is fixed by an assumed volume for each oxide, which the added thickness mostly repeats.", "note": "This is one small glass. Its step scatters from glass to glass by 0.6 to 1.2 V, depending on the layer, so only the mean of many is a prediction. A state's shares are as the DFT code divides it among the atoms, and another division would give other shares.", "zero_of_the_shifts": "The blank only adds HfO₂ to HfO₂, which should shift nothing, yet its vacuum step lies 0.26 ± 0.05 V from that of the stack with no layer, for an unknown cause. So the zero of these shifts is unsure by about that much, and those from the blank were mostly more negative than the measured ones.", "threshold_shift_of_all_cells_V": {"mean": -2.41, "standard_error": 0.131, "cells": 118, "mean_from_the_stack_with_no_layer": -2.133}, "r2SCAN": {"vacuum_step_hafnia_less_silica_eV": 0.776, "slab_gap_eV": 0.358, "highest_filled_state_shares": {"O": 0.37, "Si": 0.05, "Hf": 0.04, "Cs": 0.55}, "lowest_empty_state_shares": {"O": 0.57, "Si": 0.32, "Hf": 0.02, "Cs": 0.09}, "threshold_shift_V": -1.742, "largest_force_left_eV_per_angstrom": 0.147, "dopants": {"Cs": {"effective_coordination_number": 3.79, "oxygen_bond_angstrom": 2.959, "share_of_its_oxygens_on_Si": 0.45, "share_of_its_oxygens_on_Hf": 0.55}}, "Si_O_Si_bridges": 47, "oxygens_on_one_Si": 2, "O_O_bonds": 1}, "HSE06_on_that_structure": {"vacuum_step_hafnia_less_silica_eV": 0.925, "slab_gap_eV": 0.393}, "structure_from_the_learned_potentials": {"cell_angstrom": [10.5, 10.5, 31.0], "elements": "O Si Si Si O O O Si O O O O O O O Si O O Si Si O O Si O O Si O O Si O Si O Si O Si O O O Si O O O O O Si Si O O O Si O O O O Si O O Si O O O O O Si O Si O Si Si Si O O O O Hf O O O Hf Hf O Hf O Hf Hf O O Hf O O O O Hf O O O O Hf Hf O O O Hf O O Hf O O O O Hf O Hf Hf O O Hf Hf Hf O O O O O O O O O Hf O O Hf Hf Hf Hf O O O O Hf O O O O Cs Cs O Cs Cs O O Cs Cs Cs Cs O", "tags": "000101011001010100111011011100010111100000010000100101010111101011000101121212111112222212121112122222221121222112121211212212111121221211222111111111111111", "positions_angstrom": [[7.743, 0.365, 5.833], [9.655, 6.299, 8.452], [7.18, 1.645, 6.708], [8.351, 6.746, 11.279], [1.966, 5.513, 6.035], [2.747, 3.808, 10.007], [10.245, 7.582, 7.667], [2.322, 9.341, 10.607], [1.806, 0.318, 11.131], [6.762, 8.245, 5.639], [7.498, 1.3, 8.286], [9.845, 10.364, 10.322], [8.402, 5.485, 7.802], [5.12, 9.764, 13.555], [0.429, 5.288, 8.374], [9.865, 0.231, 13.836], [3.124, 0.401, 7.06], [3.268, 7.054, 7.798], [1.272, 8.26, 13.072], [2.792, 4.342, 11.5], [6.847, 6.114, 11.426], [9.973, 4.476, 6.082], [5.199, 6.202, 11.458], [4.874, 7.256, 12.64], [5.882, 6.712, 7.626], [0.308, 5.546, 12.698], [8.442, 8.318, 11.753], [7.242, 10.181, 10.422], [1.796, 0.036, 7.93], [5.55, 1.588, 6.509], [4.544, 6.226, 8.384], [1.354, 8.275, 11.425], [3.195, 3.532, 8.476], [9.084, 6.742, 9.877], [0.796, 2.694, 12.672], [9.063, 0.301, 15.169], [0.161, 4.052, 13.375], [1.057, 1.199, 8.824], [6.973, 10.341, 8.835], [4.412, 6.795, 5.5], [4.245, 4.676, 8.002], [9.366, 8.758, 5.648], [4.045, 2.17, 8.585], [1.557, 5.398, 11.661], [7.913, 9.271, 6.228], [8.308, 4.665, 6.404], [7.144, 5.593, 5.601], [2.264, 9.379, 8.975], [2.393, 3.079, 12.51], [2.872, 6.86, 6.22], [5.365, 10.351, 8.477], [4.678, 6.537, 9.977], [7.734, 9.245, 7.877], [3.796, 9.18, 11.258], [6.051, 6.814, 6.014], [0.443, 1.492, 13.683], [7.751, 3.126, 6.378], [8.61, 9.874, 11.253], [0.23, 9.362, 13.614], [2.764, 8.515, 13.638], [0.725, 6.809, 13.632], [1.903, 3.441, 7.464], [9.28, 5.841, 12.257], [0.908, 4.65, 6.941], [0.181, 2.324, 11.199], [4.193, 8.752, 12.82], [0.64, 10.018, 6.959], [0.274, 8.526, 6.468], [4.538, 0.976, 7.627], [0.543, 0.98, 10.332], [1.712, 7.989, 5.83], [8.739, 0.264, 12.602], [3.666, 0.624, 21.431], [2.222, 5.84, 23.679], [10.213, 2.388, 21.412], [10.196, 2.345, 23.473], [8.453, 9.284, 19.761], [2.223, 9.341, 23.682], [4.697, 2.432, 21.285], [4.653, 5.838, 21.364], [2.19, 0.478, 17.939], [9.923, 5.792, 21.323], [0.791, 7.608, 21.861], [3.689, 9.34, 25.079], [6.353, 0.597, 23.978], [7.468, 2.348, 23.68], [4.941, 5.846, 23.495], [6.353, 7.595, 23.978], [8.499, 5.999, 19.727], [4.984, 0.594, 25.452], [0.826, 4.145, 21.789], [7.799, 4.097, 25.496], [9.974, 9.373, 21.32], [6.107, 4.139, 21.683], [8.865, 3.894, 21.062], [7.466, 9.346, 23.683], [0.756, 9.232, 19.823], [3.689, 2.339, 25.08], [8.946, 2.345, 25.06], [10.238, 7.595, 25.427], [7.798, 0.598, 25.495], [10.194, 5.844, 23.472], [3.688, 5.84, 25.077], [4.94, 9.345, 23.496], [0.756, 5.954, 19.852], [2.204, 0.622, 19.858], [2.541, 7.589, 25.496], [6.316, 2.243, 19.828], [2.541, 4.09, 25.495], [4.984, 7.591, 25.453], [1.109, 0.59, 23.96], [8.885, 0.827, 21.129], [2.075, 7.594, 20.319], [1.109, 4.09, 23.958], [3.569, 4.118, 21.466], [2.54, 0.59, 25.5], [7.255, 4.269, 19.833], [8.946, 5.844, 25.06], [2.135, 4.119, 19.783], [3.417, 2.401, 19.665], [10.239, 4.092, 25.428], [8.819, 7.6, 21.656], [10.236, 0.595, 25.428], [4.984, 4.093, 25.454], [6.067, 7.617, 21.841], [4.942, 2.347, 23.497], [6.138, 0.483, 21.862], [5.96, 9.309, 19.799], [4.602, 9.308, 21.393], [3.276, 9.189, 19.797], [2.224, 2.339, 23.682], [7.352, 7.61, 20.293], [1.108, 7.591, 23.958], [8.945, 9.344, 25.06], [7.158, 0.444, 20.234], [7.468, 5.845, 23.681], [3.518, 7.58, 21.761], [8.263, 3.447, 18.134], [7.799, 7.594, 25.494], [6.353, 4.096, 23.978], [10.194, 9.345, 23.473], [2.077, 4.326, 17.872], [0.85, 0.559, 21.777], [7.044, 4.23, 17.735], [2.643, 2.393, 16.099], [7.396, 8.418, 14.595], [4.306, 4.855, 11.88], [4.33, 9.579, 17.177], [4.492, 5.636, 17.259], [0.827, 2.348, 19.769], [3.291, 6.005, 19.766], [7.985, 3.088, 15.264], [5.058, 1.51, 11.596], [10.131, 5.746, 17.298], [9.856, 0.554, 17.817], [5.991, 5.984, 19.78]]}, "structure_after_r2SCAN": {"cell_angstrom": [10.5, 10.5, 31.0], "elements": "O Si Si Si O O O Si O O O O O O O Si O O Si Si O O Si O O Si O O Si O Si O Si O Si O O O Si O O O O O Si Si O O O Si O O O O Si O O Si O O O O O Si O Si O Si Si Si O O O O Hf O O O Hf Hf O Hf O Hf Hf O O Hf O O O O Hf O O O O Hf Hf O O O Hf O O Hf O O O O Hf O Hf Hf O O Hf Hf Hf O O O O O O O O O Hf O O Hf Hf Hf Hf O O O O Hf O O O O Cs Cs O Cs Cs O O Cs Cs Cs Cs O", "tags": "000101011001010100111011011100010111100000010000100101010111101011000101121212111112222212121112122222221121222112121211212212111121221211222111111111111111", "positions_angstrom": [[7.743, 0.365, 5.833], [9.655, 6.299, 8.452], [7.18, 1.645, 6.708], [8.386, 6.752, 11.281], [1.966, 5.513, 6.035], [2.736, 3.838, 9.976], [10.245, 7.582, 7.667], [2.37, 9.361, 10.615], [1.841, 0.332, 11.112], [6.762, 8.245, 5.639], [7.498, 1.3, 8.286], [9.849, 10.383, 10.364], [8.402, 5.485, 7.802], [5.27, 9.742, 13.463], [0.429, 5.288, 8.374], [9.926, 0.212, 13.917], [3.124, 0.401, 7.06], [3.268, 7.054, 7.798], [1.344, 8.274, 13.053], [2.827, 4.325, 11.498], [6.894, 6.083, 11.353], [9.973, 4.476, 6.082], [5.25, 6.169, 11.431], [4.913, 7.264, 12.543], [5.882, 6.712, 7.626], [0.379, 5.553, 12.699], [8.44, 8.321, 11.734], [7.271, 10.204, 10.415], [1.796, 0.036, 7.93], [5.55, 1.588, 6.509], [4.544, 6.226, 8.384], [1.408, 8.285, 11.396], [3.195, 3.532, 8.476], [9.082, 6.771, 9.844], [0.824, 2.692, 12.687], [9.264, 0.214, 15.328], [0.223, 4.064, 13.348], [1.057, 1.199, 8.824], [6.973, 10.341, 8.835], [4.412, 6.795, 5.5], [4.245, 4.676, 8.002], [9.366, 8.758, 5.648], [4.045, 2.17, 8.585], [1.634, 5.414, 11.655], [7.913, 9.271, 6.228], [8.308, 4.665, 6.404], [7.144, 5.593, 5.601], [2.264, 9.379, 8.975], [2.429, 3.049, 12.462], [2.872, 6.86, 6.22], [5.365, 10.351, 8.477], [4.704, 6.529, 9.95], [7.734, 9.245, 7.877], [3.866, 9.223, 11.197], [6.051, 6.814, 6.014], [0.485, 1.471, 13.665], [7.751, 3.126, 6.378], [8.619, 9.891, 11.317], [0.298, 9.365, 13.584], [2.849, 8.558, 13.562], [0.81, 6.826, 13.607], [1.903, 3.441, 7.464], [9.377, 5.864, 12.187], [0.908, 4.65, 6.941], [0.202, 2.34, 11.195], [4.278, 8.772, 12.755], [0.64, 10.018, 6.959], [0.274, 8.526, 6.468], [4.538, 0.976, 7.627], [0.559, 0.991, 10.36], [1.712, 7.989, 5.83], [8.757, 0.23, 12.694], [3.179, 0.063, 22.465], [1.737, 5.286, 24.69], [9.725, 1.827, 22.413], [9.71, 1.791, 24.483], [8.002, 8.741, 20.754], [1.738, 8.786, 24.693], [4.217, 1.855, 22.303], [4.186, 5.28, 22.368], [1.678, -0.135, 18.95], [9.465, 5.248, 22.334], [0.322, 7.046, 22.87], [3.203, 8.785, 26.09], [5.868, 0.042, 24.988], [6.983, 1.793, 24.691], [4.455, 5.291, 24.506], [5.868, 7.04, 24.988], [8.04, 5.429, 20.785], [4.498, 0.039, 26.463], [0.359, 3.579, 22.812], [7.314, 3.542, 26.507], [9.492, 8.836, 22.311], [5.632, 3.592, 22.75], [8.396, 3.351, 22.166], [6.98, 8.792, 24.693], [0.277, 8.652, 20.827], [3.203, 1.785, 26.09], [8.46, 1.79, 26.071], [9.752, 7.04, 26.438], [7.312, 0.043, 26.506], [9.709, 5.289, 24.483], [3.202, 5.285, 26.088], [4.455, 8.791, 24.507], [0.291, 5.384, 20.864], [1.708, 0.088, 20.851], [2.055, 7.035, 26.506], [5.807, 1.704, 20.902], [2.055, 3.535, 26.506], [4.499, 7.037, 26.463], [0.623, 0.035, 24.971], [8.388, 0.27, 22.175], [1.623, 7.023, 21.335], [0.623, 3.535, 24.968], [3.11, 3.558, 22.475], [2.055, 0.035, 26.511], [6.803, 3.692, 20.929], [8.46, 5.289, 26.07], [1.665, 3.549, 20.804], [2.936, 1.82, 20.697], [9.754, 3.537, 26.439], [8.344, 7.069, 22.667], [9.751, 0.04, 26.439], [4.499, 3.539, 26.464], [5.6, 7.062, 22.854], [4.456, 1.792, 24.507], [5.675, -0.082, 22.86], [5.502, 8.756, 20.824], [4.135, 8.765, 22.398], [2.797, 8.644, 20.831], [1.738, 1.784, 24.692], [6.885, 7.057, 21.303], [0.623, 7.036, 24.968], [8.459, 8.79, 26.071], [6.699, -0.095, 21.204], [6.982, 5.291, 24.691], [3.049, 7.021, 22.78], [7.859, 2.776, 19.338], [7.313, 7.04, 26.505], [5.868, 3.541, 24.989], [9.708, 8.79, 24.483], [1.615, 3.724, 18.912], [0.367, -0.001, 22.787], [6.704, 3.579, 18.849], [1.541, 1.773, 16.972], [7.36, 8.318, 14.766], [4.368, 4.813, 11.822], [3.873, 8.886, 18.192], [4.154, 4.767, 18.226], [0.34, 1.794, 20.781], [2.834, 5.442, 20.78], [7.241, 1.946, 16.56], [5.349, 1.66, 12.048], [9.558, 4.92, 18.295], [9.704, -1.225, 18.242], [5.542, 5.407, 20.814]]}, "run_times": ["melt and quench of 2 cells with the learned potential PET-MAD, 64 runs (156 atoms): 2,062 to 5,764 s each on 4 vCPUs (AMD EPYC, Intel Xeon).", "r²SCAN relaxation, 125 runs (156 atoms): 145 to 1,074 s each on 16 vCPUs (AMD EPYC, Intel Xeon).", "HSE06 single point, 4 runs (156 atoms): 440 to 993 s each on 16 vCPUs (AMD EPYC, Intel Xeon)."]}